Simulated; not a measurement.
{"formula": "Cd2Ge2AsP3", "space_group": "C2", "property": "Bader charges", "method": {"name": "r²SCAN, with Bader's analysis of the density", "program": "our DFT code", "known_error": "In our tests on over 100 crystals, our DFT code's and VASP's mean charges of an element differed by 0.01 e in the median, and by about 0.3 e at most, in perchlorates, where our DFT code's match a calculation with all the electrons."}, "notes": ["A Bader charge is not an oxidation state: in a salt it's usually smaller, and in an alloy it also counts how the atoms share the space.", "Our own script averages the atoms' charges, and gives any maximum of the density on a bond between two like atoms of a non-metal or metalloid to those atoms."], "structure": {"cell": {"a": 12.36, "b": 5.795, "c": 5.834, "beta": 117.7}, "sites": [["Cd", "4c", 0.1293, 0, 0.871], ["Ge", "4c", 0.1265, 0.4873, 0.3812], ["As", "2a", 0, 0.7148, 0], ["P", "2b", 0, 0.2734, 0.5], ["P", "4c", 0.2496, 0.2396, 0.2847]], "relaxed_in": "r²SCAN", "starting_structure": "a calculated one from the Open Quantum Materials Database"}, "values": {"mean_charges_e": {"Cd": 0.62, "Ge": 0.72, "As": -0.56, "P": -0.71}, "mean_basin_volumes_Å3": {"Cd": 21.7, "Ge": 17.5, "As": 28.2, "P": 26.1}}, "ground_state": {"method": "r²SCAN", "program": "our DFT code", "energy_above_hull_meV_per_atom": 3, "magnetic_order": "none"}, "notes_on_the_results": {"notes": ["The remaining notes are on the crystal's structure and ground state.", "At its size, the gap in r²SCAN is typically 20 to 40% too narrow, by our tests, and can be under half the real one."]}, "run_times": {"this_property": ["Our DFT code, r²SCAN single point with Bader charges (8 atoms, 200 k-points): 13 s on 4 vCPUs (AMD EPYC)."]}}